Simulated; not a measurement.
{"formula": "Ba2PuSbO6", "space_group": "C2/m", "property": "Mössbauer parameters", "of": {"nucleus": "121Sb"}, "method": {"name": "r²SCAN", "program": "dft", "known_error": "In our tests its isomer shifts missed 16 measured ones by 0.5 mm/s on average, and its quadrupole couplings missed 83 measured ones of various elements, three of them Sb's, by 10% in the median."}, "notes": ["The parameters are for atoms at rest. Velocities are for the γ ray of 37.13 keV. They are calculated without the U, on the structure and in the magnetic order that r²SCAN+U gave. The coupling is eQVzz, for the ground level's tabulated quadrupole moment Q of −543 mb (Stone, IAEA, INDC(NDS)-0833, 2021).", "The hyperfine field rests on the calculated magnetic order, leaves out its orbital and dipolar parts, and isn't given as a value. At Sb in Pd₂MnSb it was 15% too large (Phys. Rev. C 13, OSTI 7362589).", "The isomer shift is against InSb, from the density at the nucleus by a straight line that is fitted to the measured shifts of 16 sites. In our tests that line put InSb itself at +0.47 mm/s, and not at zero. How well it ranks similar crystals hasn't been tested.", "Spin–orbit coupling is left out, which can move the gradients at and beside Pu and Sb. In our tests it moved some heavy elements' by next to nothing, and Bi's in Bi₂Se₃ by over half.", "The gradients are those of the magnetic state, whose order, uneven filling of the orbitals or slight distortion can give a site a gradient or an asymmetry that the structure's symmetry forbids.", "The remaining notes are on the crystal's structure and ground state.", "With spin–orbit coupling a gap in r²SCAN+U is usually too narrow, so it needn't be nearer the real one than the gap without.", "r²SCAN+U can choose the wrong magnetic order, or give one to a crystal that really has none."], "caution": "The crystal's structure or ground state is in some doubt; see the notes after the results.", "structure": {"cell": {"a": 10.491, "b": 6.046, "c": 6.086, "beta": 125.15}, "sites": [["Ba", "4i", 0.2489, 0, 0.745], ["Pu", "2a", 0, 0, 0], ["Sb", "2d", 0, 0.5, 0.5], ["O", "4i", 0.27, 0, 0.2215], ["O", "8j", 0.027, 0.2669, 0.2969]], "relaxed_in": "r²SCAN+U (U = 1 eV on Pu)", "starting_structure": "a calculated one from the Open Quantum Materials Database"}, "values": {"sites": {"Sb": {"isomer_shift_mm_per_s": 7.84, "quadrupole_coupling_mm_per_s": 0.64, "Vzz_1e21_V_per_m2": -1.46, "asymmetry": 0.24, "Vzz_axis": "towards a neighbouring O", "contact_hyperfine_field_T": null}}}, "ground_state": {"method": "r²SCAN+U", "program": "dft", "energy_above_hull_meV_per_atom": 0, "magnetic_order": "antiferromagnetic"}, "notes_on_the_results": {"notes": ["At Sb the calculation gives a contact hyperfine field of size 25.5 T.", "By Löwdin's projections, Sb's valence shell holds 0.97 s and 1.80 p electrons, of which the p orbital along the axis of Vzz holds 0.60 electrons, and the two across it 0.60 each on average. These counts move charge from anions to cations, so they compare only between sites with like neighbours, and to about 0.03 electron. In our tests an imbalance of under 0.2 electron followed the gradient poorly. In a few test crystals an s electron was worth about −19 mm/s of shift, and a p electron +1.", "The remaining notes are on the crystal's structure and ground state.", "The ground state's moments on plutonium are the spins alone, without the orbital moments that spin–orbit coupling brings. The real moments on plutonium, and their order, may be quite different, or they may vanish.", "The electrons with a U may settle in several states, and this is the lowest that a search found in this cell."]}, "run_times": {"this_property": ["r²SCAN single point, 3 runs (20 atoms, spin-polarised): from 51 s (36 k-points) to 2.9 min (108 k-points) on 16 vCPUs (Intel Xeon), summing to 5.7 min.", "r²SCAN single point with electric field gradients (20 atoms, 108 k-points, spin-polarised): 2.4 min on 16 vCPUs (Intel Xeon).", "Together these used 2.1 vCPU-hours."]}}